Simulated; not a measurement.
{"formula": "ThN", "space_group": "Fm-3m", "property": "Bader charges", "method": {"name": "r²SCAN, with Bader's analysis of the density", "program": "our DFT code", "known_error": "In our tests on over 100 crystals, our DFT code's and VASP's mean charges of an element differed by 0.01 e in the median, and by about 0.3 e at most, in perchlorates, where our DFT code's match a calculation with all the electrons."}, "notes": ["A Bader charge is not an oxidation state: in a salt it's usually smaller, and in an alloy it also counts how the atoms share the space.", "Our own script averages the atoms' charges, and gives any maximum of the density on a bond between two like atoms of a non-metal or metalloid to those atoms.", "Electrons between the atoms, as in an electride, count as an atom's unless the density has a maximum there.", "The values leave out spin–orbit coupling."], "values": {"mean_charges_e": {"Th": 1.94, "N": -1.94}, "mean_basin_volumes_Å3": {"Th": 20.4, "N": 14.2}}, "structure": {"cell": {"a": 5.169}, "sites": [["Th", "4a", 0, 0, 0], ["N", "4b", 0.5, 0.5, 0.5]], "relaxed_in": "r²SCAN", "starting_structure": "a measured one from the Crystallography Open Database"}, "ground_state": {"method": "r²SCAN", "program": "our DFT code", "energy_above_hull_meV_per_atom": 0, "magnetic_order": "none"}, "run_times": {"this_property": ["Our DFT code, r²SCAN single point with Bader charges (2 atoms, 18×18×18 k-mesh): 2 s on 4 vCPUs (AMD EPYC)."]}}